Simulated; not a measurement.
{"formula": "Sc6Ag5Sn", "space_group": "Immm", "property": "Bader charges", "method": {"name": "r²SCAN, with Bader's analysis of the density", "program": "our DFT code", "known_error": "In our tests on over 100 crystals, our DFT code's and VASP's mean charges of an element differed by 0.01 e in the median, and by about 0.3 e at most, in perchlorates, where our DFT code's match a calculation with all the electrons."}, "notes": ["Sites are numbered by element in the order of the structure's list, and are given only where an element's atoms differ by 0.05 e or more.", "A Bader charge is not an oxidation state: in a salt it's usually smaller, and in an alloy it also counts how the atoms share the space.", "Our own script averages the atoms' charges, and gives any maximum of the density on a bond between two like atoms of a non-metal or metalloid to those atoms.", "Electrons between the atoms, as in an electride, count as an atom's unless the density has a maximum there.", "The values leave out spin–orbit coupling."], "structure": {"cell": {"a": 4.854, "b": 6.909, "c": 14.594}, "sites": [["Sc", "4g", 0, 0.2416, 0], ["Sc", "8l", 0, 0.2546, 0.3302], ["Ag", "2b", 0, 0.5, 0.5], ["Ag", "4i", 0, 0, 0.1654], ["Ag", "4j", 0.5, 0, 0.3323], ["Sn", "2c", 0.5, 0.5, 0]], "relaxed_in": "r²SCAN", "starting_structure": "a calculated one from the Alexandria database"}, "values": {"mean_charges_e": {"Sc": 1.53, "Ag": -1.51, "Sn": -1.61}, "charges_of_unlike_sites_e": {"Ag1": -1.44, "Ag2": -1.62, "Ag3": -1.44}, "mean_basin_volumes_Å3": {"Sc": 12.2, "Ag": 27.7, "Sn": 32.6}}, "ground_state": {"method": "r²SCAN", "program": "our DFT code", "energy_above_hull_meV_per_atom": 31, "magnetic_order": "none"}, "run_times": {"this_property": ["Our DFT code, r²SCAN single point with Bader charges (12 atoms, 432 k-points): 13 s on 16 vCPUs (AMD EPYC)."]}}